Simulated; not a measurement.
{"series": "Conductors on both sides of about 5 Å of melt-quenched TaN", "what_changes": "the conductor", "about": "These values are gathered from the members' own records, and the series may have further members that aren't given here. A pair of members is compared in the methods that have both. The methods disagree on it if two put it in opposite orders, each by more than any stated margin, and it's otherwise too close to tell if one is within that margin. Signs are counted likewise. A percentage is null where the mean size is within the margin. Agreement between methods doesn't show that they're right.", "quantities": [{"quantity": "the specific resistance at 300 K, in fΩ m²", "methods_and_checks": ["Landauer transmission at zero bias between perfect leads, by plane-wave DFT, with every method on one structure. The value is 1/G − (1/G₁ + 1/G₂)/2, where G₁ and G₂ are the ballistic conductances of the two leads alone. Each quenched film is another random sample. In our first ten, a film's three samples spanned a median 19% in resistance, and 5% (but up to 42%) in rigid work. So a difference of that size between members may be chance, however well the methods agree on it. This method missed its lab check. On sharp joins of 27 pairs of elemental metals, the main method differed from the resistances measured in cold, mostly sputtered multilayers by a factor of 1.8 on average, with 16 too high, and several off by over threefold. A magnet counted by a quarter of the sum of its two spins' resistances. Without the 4 pairs that mix most in those samples the mean factor was 1.6. Where two pairs' measurements differ by over 75%, it ordered them rightly 83% of the time. Through a layer of h-BN it was many orders of magnitude under the one measurement, whose transferred sheet may not have been in clean contact. We found no usable measurement for a conducting liner, a residue or a compound's join."], "members": [{"member": "Cu(111)", "note": "The film is disordered, apart from any layering: in its most ordered slice of 16 heavy atoms, the strongest Bragg peak off the normal has 0.69 of a lattice's amplitude, against 0.60 for random places. Of its 16 N atoms, the lower lead bonds to 2 and the upper to 4. So its formula is only what was put in, and its own metal has less N to itself than in bulk TaN. Other samples, in r²SCAN: 2.07 (0.13 J/m² higher) and 1.75 (0.18 J/m² higher).", "r²SCAN": 2.07, "PBEsol": 1.98, "LAK": 2.16}, {"member": "Al-terminated CuAl2(110)", "note": "The film is disordered, apart from any layering: in its most ordered slice of 16 heavy atoms, the strongest Bragg peak off the normal has 0.70 of a lattice's amplitude, against 0.62 for random places. Of its 17 N atoms, the lower lead bonds to 3 and the upper to 6. So its formula is only what was put in, and its own metal has less N to itself than in bulk TaN. Other samples, in r²SCAN: 3.44 (0.16 J/m² higher) and 3.97 (0.20 J/m² higher).", "r²SCAN": 3.19, "PBEsol": 2.89, "LAK": 3.37}, {"member": "Al3Sc(111)", "note": "The film is disordered, apart from any layering: in its most ordered slice of 16 heavy atoms, the strongest Bragg peak off the normal has 0.69 of a lattice's amplitude, against 0.62 for random places. Of its 18 N atoms, the lower lead bonds to 6 and the upper to 4. So its formula is only what was put in, and its own metal has less N to itself than in bulk TaN. Other samples, in r²SCAN: 4.34 (0.41 J/m² higher) and 3.61 (0.41 J/m² higher).", "r²SCAN": 3.74, "PBEsol": 3.51, "LAK": 3.86}, {"member": "C54 TiSi2(001)", "note": "The film is partly ordered: in its most ordered slice of 16 heavy atoms, the strongest Bragg peak off the normal has 0.80 of a lattice's amplitude, against 0.60 for random places. Of its 16 N atoms, the lower lead bonds to 4 and the upper to 5. So its formula is only what was put in, and its own metal has less N to itself than in bulk TaN. Other samples, in r²SCAN: 3.81 (0.00 J/m² higher) and 3.99 (0.01 J/m² higher).", "r²SCAN": 4.24, "PBEsol": 4.08, "LAK": 4.31}, {"member": "Ir(111)", "note": "The film is disordered, apart from any layering: in its most ordered slice of 16 heavy atoms, the strongest Bragg peak off the normal has 0.68 of a lattice's amplitude, against 0.58 for random places. Of its 16 N atoms, the lower lead bonds to 1 and the upper to 1. Other samples, in r²SCAN: 4.29 (0.07 J/m² higher) and 3.61 (0.68 J/m² higher).", "r²SCAN": 5.84, "PBEsol": 4.64, "LAK": 7.11}, {"member": "Mo(110)", "note": "The film is disordered, apart from any layering: in its most ordered slice of 16 heavy atoms, the strongest Bragg peak off the normal has 0.75 of a lattice's amplitude, against 0.62 for random places. Of its 18 N atoms, the lower lead bonds to 5 and the upper to 4. So its formula is only what was put in, and its own metal has less N to itself than in bulk TaN. Other samples, in r²SCAN: 2.62 (0.65 J/m² higher) and 2.26 (0.69 J/m² higher).", "r²SCAN": 2.49, "PBEsol": 2.29, "LAK": 2.68}, {"member": "MoSi2(110)", "note": "The film is disordered, apart from any layering: in its most ordered slice of 16 heavy atoms, the strongest Bragg peak off the normal has 0.78 of a lattice's amplitude, against 0.64 for random places. Of its 18 N atoms, the lower lead bonds to 2 and the upper to 4. In r²SCAN, PBEsol and LAK: a crystal has few channels. Other samples, in r²SCAN: 17.1 (0.18 J/m² higher) and 12.9 (0.18 J/m² higher).", "r²SCAN": 25.2, "PBEsol": 22.1, "LAK": 29.7}, {"member": "NiAl(110)", "note": "The film is disordered, apart from any layering: in its most ordered slice of 16 heavy atoms, the strongest Bragg peak off the normal has 0.68 of a lattice's amplitude, against 0.62 for random places. Of its 19 N atoms, the lower lead bonds to 4 and the upper to 3. So its formula is only what was put in, and its own metal has less N to itself than in bulk TaN. Other samples, in r²SCAN: 2.54 (0.06 J/m² higher) and 2.78 (0.12 J/m² higher).", "r²SCAN": 2.73, "PBEsol": 2.54, "LAK": 2.92}, {"member": "NiSi(010)", "note": "The film is disordered, apart from any layering: in its most ordered slice of 16 heavy atoms, the strongest Bragg peak off the normal has 0.68 of a lattice's amplitude, against 0.64 for random places. Of its 18 N atoms, the lower lead bonds to 4 and the upper to 3. So its formula is only what was put in, and its own metal has less N to itself than in bulk TaN. Other samples, in r²SCAN: 4.08 (0.03 J/m² higher) and 4.4 (0.05 J/m² higher).", "r²SCAN": 4.49, "PBEsol": 3.99, "LAK": 4.93}, {"member": "Rh(111)", "note": "The film is disordered, apart from any layering: in its most ordered slice of 16 heavy atoms, the strongest Bragg peak off the normal has 0.72 of a lattice's amplitude, against 0.60 for random places. Of its 16 N atoms, the lower lead bonds to 1 and the upper to 3. Other samples, in r²SCAN: 2.41 (0.54 J/m² higher) and 3.48 (0.55 J/m² higher).", "r²SCAN": 3.29, "PBEsol": 2.86, "LAK": 3.66}, {"member": "Ru(0001)", "note": "The film is disordered, apart from any layering: in its most ordered slice of 16 heavy atoms, the strongest Bragg peak off the normal has 0.73 of a lattice's amplitude, against 0.59 for random places. Of its 16 N atoms, the lower lead bonds to 2 and the upper to 2. Other samples, in r²SCAN: 2.61 (0.39 J/m² higher) and 2.56 (0.56 J/m² higher).", "r²SCAN": 2.57, "PBEsol": 2.35, "LAK": 2.77}, {"member": "RuAl(110)", "note": "The film is disordered, apart from any layering: in its most ordered slice of 16 heavy atoms, the strongest Bragg peak off the normal has 0.70 of a lattice's amplitude, against 0.59 for random places. Of its 16 N atoms, the lower lead bonds to 4 and the upper to 3. So its formula is only what was put in, and its own metal has less N to itself than in bulk TaN. Other samples, in r²SCAN: 4.39 (0.16 J/m² higher) and 3.1 (0.25 J/m² higher).", "r²SCAN": 3.88, "PBEsol": 3.53, "LAK": 4.23}, {"member": "Si-terminated CoSi2(111)", "note": "With only 15 heavy atoms, the film is too small to be called ordered or disordered. Of its 15 N atoms, the lower lead bonds to 5 and the upper to 3. So its formula is only what was put in, and its own metal has less N to itself than in bulk TaN. Other samples, in r²SCAN: 4.49 (0.19 J/m² higher) and 3.06 (0.41 J/m² higher).", "r²SCAN": 3.87, "PBEsol": 3.47, "LAK": 4.28}, {"member": "W(110)", "note": "The film is disordered, apart from any layering: in its most ordered slice of 16 heavy atoms, the strongest Bragg peak off the normal has 0.65 of a lattice's amplitude, against 0.64 for random places. Of its 18 N atoms, the lower lead bonds to 3 and the upper to 5. So its formula is only what was put in, and its own metal has less N to itself than in bulk TaN. Other samples, in r²SCAN: 2.92 (0.02 J/m² higher) and 3.28 (0.21 J/m² higher).", "r²SCAN": 3.7, "PBEsol": 3.35, "LAK": 4.17}], "agreement": {"margin": 0.02, "all methods": {"on_each_member's_sign": {"agree": 14, "disagree": 0}, "on_each_pair's_order": {"agree": 85, "disagree": 5, "too_close_to_tell": 1}}, "PBEsol against r²SCAN": {"on_each_member's_sign": {"agree": 14, "disagree": 0}, "on_each_pair's_order": {"agree": 86, "disagree": 3, "too_close_to_tell": 2}, "mean_difference": -0.551, "mean_absolute_difference_as_percent_of_the_mean_size": 10.8, "mean_absolute_difference_in_changes_between_members_as_percent_of_their_mean_size": 15.2}, "LAK against r²SCAN": {"on_each_member's_sign": {"agree": 14, "disagree": 0}, "on_each_pair's_order": {"agree": 89, "disagree": 1, "too_close_to_tell": 1}, "mean_difference": 0.632, "mean_absolute_difference_as_percent_of_the_mean_size": 12.4, "mean_absolute_difference_in_changes_between_members_as_percent_of_their_mean_size": 20.9}}}, {"quantity": "the least rigid work of separation that was found, in J/m²", "methods_and_checks": ["Plane-wave DFT, at 0 K, with the other methods as single points. Each quenched film is another random sample. In our first ten, a film's three samples spanned a median 19% in resistance, and 5% (but up to 42%) in rigid work. So a difference of that size between members may be chance, however well the methods agree on it. The stack is parted at the weakest rigid cut that was found, which may run through the film, along one of its faces or just inside a lead. The rigid work of separation leaves each half's atoms as they were. Works of adhesion missed our lab check, on 12 similar pairs, nearly all with Cu. Clean cells at 0 K differed from the measurements, most of which were made hot, by 99% of their size on average (10 too high)."], "members": [{"member": "Cu(111)", "note": "The film is disordered, apart from any layering: in its most ordered slice of 16 heavy atoms, the strongest Bragg peak off the normal has 0.69 of a lattice's amplitude, against 0.60 for random places. Of its 16 N atoms, the lower lead bonds to 2 and the upper to 4. So its formula is only what was put in, and its own metal has less N to itself than in bulk TaN. The cut parts the whole film cleanly from the upper lead. Other samples, in r²SCAN: 2.58 and 2.56.", "r²SCAN": 2.69, "PBEsol": 2.87, "RPBE": 1.98}, {"member": "Al-terminated CuAl2(110)", "note": "The film is disordered, apart from any layering: in its most ordered slice of 16 heavy atoms, the strongest Bragg peak off the normal has 0.70 of a lattice's amplitude, against 0.62 for random places. Of its 17 N atoms, the lower lead bonds to 3 and the upper to 6. So its formula is only what was put in, and its own metal has less N to itself than in bulk TaN. The cut leaves the film whole, and tears 8 Al + 8 Cu from the lower lead. Other samples, in r²SCAN: 2.38 and 2.49.", "r²SCAN": 2.47, "PBEsol": 2.64, "RPBE": 2.01}, {"member": "Al3Sc(111)", "note": "The film is disordered, apart from any layering: in its most ordered slice of 16 heavy atoms, the strongest Bragg peak off the normal has 0.69 of a lattice's amplitude, against 0.62 for random places. Of its 18 N atoms, the lower lead bonds to 6 and the upper to 4. So its formula is only what was put in, and its own metal has less N to itself than in bulk TaN. The cut leaves the film whole, and tears 9 Al + 3 Sc from the upper lead. Other samples, in r²SCAN: 2.60 and 2.65.", "r²SCAN": 2.66, "PBEsol": 2.77, "RPBE": 2.23}, {"member": "C54 TiSi2(001)", "note": "The film is partly ordered: in its most ordered slice of 16 heavy atoms, the strongest Bragg peak off the normal has 0.80 of a lattice's amplitude, against 0.60 for random places. Of its 16 N atoms, the lower lead bonds to 4 and the upper to 5. So its formula is only what was put in, and its own metal has less N to itself than in bulk TaN. The cut leaves the film whole, and tears 8 Si + 4 Ti from the upper lead. Other samples, in r²SCAN: 3.69 and 3.73.", "r²SCAN": 3.74, "PBEsol": 4.0, "RPBE": 3.24}, {"member": "Ir(111)", "note": "The film is disordered, apart from any layering: in its most ordered slice of 16 heavy atoms, the strongest Bragg peak off the normal has 0.68 of a lattice's amplitude, against 0.58 for random places. Of its 16 N atoms, the lower lead bonds to 1 and the upper to 1. The cut leaves 8 N + 8 Ta of the film below it and 8 N + 8 Ta above. Other samples, in r²SCAN: 3.94 and 3.84.", "r²SCAN": 2.57, "PBEsol": 2.68, "RPBE": 1.79}, {"member": "Mo(110)", "note": "The film is disordered, apart from any layering: in its most ordered slice of 16 heavy atoms, the strongest Bragg peak off the normal has 0.75 of a lattice's amplitude, against 0.62 for random places. Of its 18 N atoms, the lower lead bonds to 5 and the upper to 4. So its formula is only what was put in, and its own metal has less N to itself than in bulk TaN. The cut parts the whole film cleanly from the upper lead. Other samples, in r²SCAN: 5.36 and 5.31.", "r²SCAN": 5.84, "PBEsol": 6.05, "RPBE": 4.98}, {"member": "MoSi2(110)", "note": "The film is disordered, apart from any layering: in its most ordered slice of 16 heavy atoms, the strongest Bragg peak off the normal has 0.78 of a lattice's amplitude, against 0.64 for random places. Of its 18 N atoms, the lower lead bonds to 2 and the upper to 4. The cut parts the whole film cleanly from the upper lead. Other samples, in r²SCAN: 3.61 and 3.05.", "r²SCAN": 3.74, "PBEsol": 3.99, "RPBE": 3.16}, {"member": "NiAl(110)", "note": "The film is disordered, apart from any layering: in its most ordered slice of 16 heavy atoms, the strongest Bragg peak off the normal has 0.68 of a lattice's amplitude, against 0.62 for random places. Of its 19 N atoms, the lower lead bonds to 4 and the upper to 3. So its formula is only what was put in, and its own metal has less N to itself than in bulk TaN. The cut parts the whole film cleanly from the lower lead. Other samples, in r²SCAN: 3.14 and 2.90.", "r²SCAN": 2.78, "PBEsol": 2.96, "RPBE": 2.25}, {"member": "NiSi(010)", "note": "The film is disordered, apart from any layering: in its most ordered slice of 16 heavy atoms, the strongest Bragg peak off the normal has 0.68 of a lattice's amplitude, against 0.64 for random places. Of its 18 N atoms, the lower lead bonds to 4 and the upper to 3. So its formula is only what was put in, and its own metal has less N to itself than in bulk TaN. The cut parts the whole film cleanly from the upper lead. Other samples, in r²SCAN: 3.97 and 3.56.", "r²SCAN": 3.49, "PBEsol": 3.63, "RPBE": 2.86}, {"member": "Rh(111)", "note": "The film is disordered, apart from any layering: in its most ordered slice of 16 heavy atoms, the strongest Bragg peak off the normal has 0.72 of a lattice's amplitude, against 0.60 for random places. Of its 16 N atoms, the lower lead bonds to 1 and the upper to 3. The cut leaves the film whole, and tears 12 Rh from the lower lead (whose planes have 12). Other samples, in r²SCAN: 3.76 and 3.73.", "r²SCAN": 3.65, "PBEsol": 4.08, "RPBE": 2.91}, {"member": "Ru(0001)", "note": "The film is disordered, apart from any layering: in its most ordered slice of 16 heavy atoms, the strongest Bragg peak off the normal has 0.73 of a lattice's amplitude, against 0.59 for random places. Of its 16 N atoms, the lower lead bonds to 2 and the upper to 2. The cut leaves 8 N + 8 Ta of the film below it and 8 N + 8 Ta above. Other samples, in r²SCAN: 4.11 and 4.80.", "r²SCAN": 4.33, "PBEsol": 4.47, "RPBE": 3.39}, {"member": "RuAl(110)", "note": "The film is disordered, apart from any layering: in its most ordered slice of 16 heavy atoms, the strongest Bragg peak off the normal has 0.70 of a lattice's amplitude, against 0.59 for random places. Of its 16 N atoms, the lower lead bonds to 4 and the upper to 3. So its formula is only what was put in, and its own metal has less N to itself than in bulk TaN. The cut parts the whole film cleanly from the lower lead. Other samples, in r²SCAN: 4.13 and 4.13.", "r²SCAN": 4.44, "PBEsol": 4.68, "RPBE": 3.73}, {"member": "Si-terminated CoSi2(111)", "note": "With only 15 heavy atoms, the film is too small to be called ordered or disordered. Of its 15 N atoms, the lower lead bonds to 5 and the upper to 3. So its formula is only what was put in, and its own metal has less N to itself than in bulk TaN. The cut parts the whole film cleanly from the lower lead. Other samples, in r²SCAN: 3.52 and 3.52.", "r²SCAN": 3.37, "PBEsol": 3.52, "RPBE": 2.72}, {"member": "W(110)", "note": "The film is disordered, apart from any layering: in its most ordered slice of 16 heavy atoms, the strongest Bragg peak off the normal has 0.65 of a lattice's amplitude, against 0.64 for random places. Of its 18 N atoms, the lower lead bonds to 3 and the upper to 5. So its formula is only what was put in, and its own metal has less N to itself than in bulk TaN. The cut leaves 9 Ta + 6 N of the film below it and 12 N + 9 Ta above. Other samples, in r²SCAN: 5.23 and 4.71.", "r²SCAN": 4.57, "PBEsol": 4.72, "RPBE": 3.65}], "agreement": {"margin": 0.05, "all methods": {"on_each_member's_sign": {"agree": 14, "disagree": 0}, "on_each_pair's_order": {"agree": 82, "disagree": 5, "too_close_to_tell": 4}}, "PBEsol against r²SCAN": {"on_each_member's_sign": {"agree": 14, "disagree": 0}, "on_each_pair's_order": {"agree": 85, "disagree": 2, "too_close_to_tell": 4}, "mean_difference": 0.194, "mean_absolute_difference_as_percent_of_the_mean_size": 5.4, "mean_absolute_difference_in_changes_between_members_as_percent_of_their_mean_size": 7.9}, "RPBE against r²SCAN": {"on_each_member's_sign": {"agree": 14, "disagree": 0}, "on_each_pair's_order": {"agree": 84, "disagree": 2, "too_close_to_tell": 5}, "mean_difference": -0.674, "mean_absolute_difference_as_percent_of_the_mean_size": 18.8, "mean_absolute_difference_in_changes_between_members_as_percent_of_their_mean_size": 17.9}}}]}